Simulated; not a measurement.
{"formula": "Cu2FeO4", "space_group": "I4_1/amd", "property": "band gap", "method": {"name": "HSE06, without phonons or spin–orbit coupling", "program": "The DFT code, with its own PAW data", "known_error": "In our tests on 44 magnetic insulators of 3d metals, HSE06 missed the measured gap, mostly an edge of absorption, by 0.7 eV on average, and was usually too wide."}, "notes": ["HSE06 can hold up moments and open a false gap in a compound that is really a metal, as many with one d electron or a mixed valence are.", "The remaining notes are on the crystal's structure and ground state.", "r²SCAN binds monovalent Cu in oxides too weakly against divalent Cu and the metal, by about 0.1 eV for each Cu atom in our test against measurement. So it makes Cu₂O unstable against CuO and Cu, though the real one is stable.", "r²SCAN+U can choose the wrong magnetic order, or give one to a crystal that really has none."], "caution": "The crystal's structure or ground state is in some doubt; see the notes after the results.", "structure": {"origin_choice": 2, "cell": {"a": 5.51, "c": 10.162}, "sites": [["Cu", "8c", 0, 0, 0], ["Fe", "4b", 0, 0.25, 0.375], ["O", "16h", 0, 0.0202, 0.74]], "relaxed_in": "r²SCAN+U (U = 2.5 eV on Fe)", "starting_structure": "a calculated one from the Alexandria database"}, "values": {"band_gap_eV": 0.6, "gap_type": null, "least_direct_gap_eV": null, "sizes_of_the_largest_moments_within_atomic_spheres_μB": {"Fe": 3.95, "Cu": 0.69, "O": 0.1}}, "ground_state": {"method": "r²SCAN+U", "program": "dft", "energy_above_hull_meV_per_atom": 65, "band_gap_eV": 0.0, "magnetic_order": "ferrimagnetic"}, "notes_on_the_results": {"notes": ["By itself the majority spin has a gap of 1.41 eV, and the minority spin one of 0.60.", "The band edges were sought over the whole zone, but the least direct gap wasn't.", "HSE06's state is the lowest that the DFT code found in a search among other orbitals, spin states and valences, in the ground state's cell and magnetic order.", "It lies 14 meV per atom below the state that HSE06 reaches without a search, which has no gap.", "Atoms of Cu whose moments are alike in size in r²SCAN+U, at about 0.29 μB, have from 0.04 to 0.69 μB in it.", "Its electrons have less symmetry than the structure, which wasn't relaxed in that state.", "A distortion would probably widen the gap.", "The search can miss a lower state, and doesn't try orders of the charges or orbitals that need a larger cell.", "The gap is from a k-mesh of 125 points, and changes by under 1% on one of 343.", "The structure was relaxed as a metal's, since r²SCAN+U leaves it no gap.", "The remaining notes are on the crystal's structure and ground state.", "The Fe ions lie on a symmetry axis and, by a rough count from the net moment, may have their d level partly filled. Uniform strains that split it led to no clearly lower state, but no run started from a Jahn–Teller distortion that alternates from ion to ion. So r²SCAN+U could have missed a gap that needs such a distortion, or an order of the orbitals or charges.", "The crystal comes out as a metal with its U, which suits insulators: a U favours moments, and an order of charges or orbitals that would open a gap can be missed."]}, "run_times": {"this_property": ["HSE06 single point (14 atoms, 5×5×5 k-mesh, spin-polarised): 53 s on 16 vCPUs (Intel Xeon).", "HSE06 search for a lower state of the electrons (14 atoms, 5×5×5 k-mesh, spin-polarised): 15 min on 16 vCPUs (Intel Xeon).", "HSE06 single point with a search for the band edges (14 atoms, 5×5×5 k-mesh, spin-polarised): 40 s on 16 vCPUs (Intel Xeon).", "HSE06 single point with a search for the band edges, on a denser k-mesh (14 atoms, 7×7×7 k-mesh, spin-polarised): 2.9 min on 16 vCPUs (Intel Xeon).", "Together these used 5.1 vCPU-hours."]}}